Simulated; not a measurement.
{"formula": "Sc2WRh9", "space_group": "P4/mmm", "property": "plasma frequency and Fermi velocity", "method": {"name": "r²SCAN", "program": "The DFT code and BoltzTraP2 26.3.1", "known_error": "In our tests on 28 metals, its plasma frequencies missed the measured ones by 13% in the median and were mostly too high, most of all in the magnets Fe and FeSn, at 1.7 and 2.6 times the measured."}, "notes": ["BoltzTraP2 interpolated the bands from 5000 irreducible k-points. The sums over the Fermi surface are at 300 K, without spin–orbit coupling. The plasma frequency is Drude's, unscreened. All electrons are taken to have one mean free path λ, which isn't calculated. Correlations that make electrons heavier are left out."], "values": {"plasma_frequency_eV": 4.78, "rms_fermi_velocity_1e5_m_per_s": 3.73, "resistivity_times_mean_free_path_1e-16_ohm_m2": 9.31, "lowest_plasma_frequency_eV": 4.31, "highest_plasma_frequency_eV": 5.0, "resistivity_times_mean_free_path_along_best_axis_1e-16_ohm_m2": 8.47, "resistivity_times_mean_free_path_along_worst_axis_1e-16_ohm_m2": 11.6}, "structure": {"cell": {"a": 3.869, "c": 11.672}, "sites": [["Sc", "2g", 0, 0, 0.3333], ["W", "1a", 0, 0, 0], ["Rh", "1c", 0.5, 0.5, 0], ["Rh", "2e", 0, 0.5, 0.5], ["Rh", "2h", 0.5, 0.5, 0.3303], ["Rh", "4i", 0, 0.5, 0.1575]], "relaxed_in": "r²SCAN", "starting_structure": "a calculated one from the Alexandria database"}, "ground_state": {"method": "r²SCAN", "program": "dft", "energy_above_hull_meV_per_atom": 16, "magnetic_order": "none"}, "notes_on_the_results": {"notes": ["The plasma frequency is 5.00 eV in the ab plane and 4.31 along c, with a root mean square of 4.78. On their own k-mesh, these sums have 0.91 states per eV and atom at the Fermi level.", "The resistivity times λ is 8.47 × 10⁻¹⁶ Ω m² in the ab plane and 11.6 along c, with a harmonic mean of 9.31."]}, "run_times": {"this_property": ["r²SCAN single point with band energies (12 atoms, 256 k-points, bands at 56 k-points): 18 s on 4 vCPUs (AMD EPYC).", "r²SCAN single point with band energies, 17 runs (12 atoms, 256 k-points): from 10 s (bands at 126 k-points) to 31 s (bands at 320 k-points) on 16 vCPUs (AMD EPYC), summing to 6.7 min.", "BoltzTraP2, band interpolation and Boltzmann transport, 5 runs (12 atoms): from 4 s (12 bands, 56 irreducible k-points) to 26 s (13 bands, 1,836 irreducible k-points) on 4 vCPUs (Intel Xeon), summing to 50 s.", "BoltzTraP2, band interpolation and Boltzmann transport (12 atoms, 13 bands, 5,000 irreducible k-points): 4.4 min on 32 vCPUs (AMD EPYC).", "Together these used 4.2 vCPU-hours."]}}